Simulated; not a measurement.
{"formula": "BiTiNbO6", "space_group": "P1", "property": "lattice thermal conductivity", "of": {"temperature_K": 300}, "method": {"name": "the phonons' Boltzmann equation with three-phonon, four-phonon and isotope scattering, and wave-like tunnelling between branches, on forces from r²SCAN", "program": "The DFT code, phono3py 4.13 and FourPhonon 1.3, with our own scripts for the force constants", "known_error": "In our test of r²SCAN near 300 K on 44 crystals that are bonded in three dimensions, it lay typically 13% above single crystals' measured values and 50% above polycrystals', and one in ten was off by a factor of 2."}, "notes": ["The crystal is taken as perfectly ordered, and any mixing of its elements on one kind of site, as in a solid solution, would usually lower the conductivity, and greatly if their masses differ widely.", "The conductivity is a mean over directions, for the perfect lattice as it is at 0 K, whether or not that survives to this temperature.", "The force constants were fitted to the forces in 296 randomly displaced supercells, with Born charges found by perturbation theory with r²SCAN.", "The strongest bonds set the cubic forces' share, which says little of a loosely held atom.", "The carriers' medians are weighted by the heat that each mode carries, and that of the free path needn't be the product of the other two. These medians follow whichever modes still carry the heat, so more scattering can raise them.", "Branches are counted from the lowest at each wavevector.", "The phonons' mesh has 441 wavevectors, and a listed mode's share of the heat is that of all its equivalent wavevectors together. The modes nearest Γ also stand for the longer waves that the mesh misses, so their shares, and those of the lowest frequencies, depend on the mesh.", "Tunnelling between branches is in the conductivity, and is left out of the shares of the heat and of the medians.", "An element's sites are numbered in the order in which the structure lists them.", "Wavevectors q are in the reciprocal axes of the conventional cell.", "The vibrations are calculated without spin–orbit coupling, which can shift them with such heavy atoms.", "The remaining notes are on the crystal's structure and ground state.", "With spin–orbit coupling a gap in r²SCAN is usually too narrow, so it needn't be nearer the real one than the gap without."], "structure": {"cell": {"a": 5.286, "b": 6.944, "c": 7.569, "alpha": 67.96, "beta": 69.97, "gamma": 81.75}, "sites": [["Bi", "1a", 0, 0, 0], ["Bi", "1a", 0.4645, 0.9902, 0.5027], ["Ti", "1a", 0.0103, 0.3565, 0.2367], ["Ti", "1a", 0.5243, 0.3655, 0.7208], ["Nb", "1a", 0.4336, 0.5996, 0.2819], ["Nb", "1a", 0.9295, 0.5887, 0.7968], ["O", "1a", 0.0111, 0.849, 0.7804], ["O", "1a", 0.1565, 0.6586, 0.1667], ["O", "1a", 0.1975, 0.3765, 0.9472], ["O", "1a", 0.2458, 0.5778, 0.5661], ["O", "1a", 0.2853, 0.2934, 0.3489], ["O", "1a", 0.4188, 0.1124, 0.739], ["O", "1a", 0.5664, 0.8641, 0.188], ["O", "1a", 0.6477, 0.6586, 0.6898], ["O", "1a", 0.7082, 0.4281, 0.4384], ["O", "1a", 0.7355, 0.5167, 0.0835], ["O", "1a", 0.7966, 0.2865, 0.8293], ["O", "1a", 0.8782, 0.0978, 0.3176]], "relaxed_in": "r²SCAN", "starting_structure": "a calculated one from the Materials Project"}, "values": {"conductivity_W_per_m_K": 2.4, "conductivity_by_axis_W_per_m_K": {"a": 2.2, "b": 2.0, "c": 2.8}, "principal_conductivities_W_per_m_K": [1.8, 2.2, 3.2], "isotopically_pure_conductivity_W_per_m_K": 2.4, "conductivity_in_100_nm_grains_W_per_m_K": 1.9, "conductivity_by_axis_within_one_100_nm_grain_W_per_m_K": {"a": 1.7, "b": 1.6, "c": 2.2}, "frequency_below_which_heat_is_carried_in_100_nm_grains_cm-1": {"50%": 51, "90%": 322}, "percent_of_heat_by_the_lowest_three_branches_in_100_nm_grains": 60, "lattice_thermal_diffusivity_mm2_per_s": 1.0, "isochoric_heat_capacity_MJ_per_m3_K": 2.39, "heat_carriers": {"median_free_path_nm": 32, "median_speed_km_per_s": 2.5, "median_lifetime_ps": 11, "percent_of_heat_capacity_that_carries_half_the_heat": 0.37}, "frequency_below_which_heat_is_carried_cm-1": {"50%": 42, "90%": 252}, "percent_of_heat_by_frequency_cm-1": {"0 to 50": 62, "50 to 100": 14, "100 to 150": 6, "150 to 200": 5, "200 to 250": 3, "250 to 300": 2, "300 to 350": 2, "350 to 400": 1, "over 400": 5}, "percent_of_heat_by_branch": {"1": 33, "2": 23, "3": 15, "4": 1, "5": 1, "6": 2, "7 to 54": 24}, "modes_that_carry_the_most_heat": [{"branch": 1, "at": "q = (1/9, 0, 1/7)", "equivalent_wavevectors": 2, "frequency_cm-1": 20, "speed_km_per_s": 2.6, "lifetime_ps": 85, "percent_of_heat": 4.4}, {"branch": 3, "at": "q = (1/9, 0, 0)", "equivalent_wavevectors": 2, "frequency_cm-1": 40, "speed_km_per_s": 4.8, "lifetime_ps": 16, "percent_of_heat": 3.0}, {"branch": 2, "at": "q = (1/9, 0, 0)", "equivalent_wavevectors": 2, "frequency_cm-1": 25, "speed_km_per_s": 3.1, "lifetime_ps": 35, "percent_of_heat": 2.8}, {"branch": 3, "at": "q = (1/9, 0, 1/7)", "equivalent_wavevectors": 2, "frequency_cm-1": 43, "speed_km_per_s": 4.3, "lifetime_ps": 18, "percent_of_heat": 2.6}, {"branch": 1, "at": "q = (0, 0, 1/7)", "equivalent_wavevectors": 2, "frequency_cm-1": 21, "speed_km_per_s": 2.9, "lifetime_ps": 40, "percent_of_heat": 2.5}, {"branch": 1, "at": "q = (0, 1/7, 1/7)", "equivalent_wavevectors": 2, "frequency_cm-1": 23, "speed_km_per_s": 3.0, "lifetime_ps": 33, "percent_of_heat": 2.4}, {"branch": 1, "at": "q = (1/9, 1/7, 1/7)", "equivalent_wavevectors": 2, "frequency_cm-1": 24, "speed_km_per_s": 2.5, "lifetime_ps": 44, "percent_of_heat": 2.2}, {"branch": 1, "at": "q = (1/9, 0, 0)", "equivalent_wavevectors": 2, "frequency_cm-1": 22, "speed_km_per_s": 3.4, "lifetime_ps": 22, "percent_of_heat": 2.1}], "heat_capacity_weighted_anharmonic_linewidth_percent_of_frequency": 3.7, "cubic_forces_at_classical_thermal_displacements_percent_of_harmonic": 15, "four_phonon_percent_of_heat_carrying_phonons_scattering": 11, "tunnelling_percent_of_conductivity": 26}, "ground_state": {"method": "r²SCAN", "program": "dft", "energy_above_hull_meV_per_atom": 10, "magnetic_order": "none"}, "notes_on_the_results": {"notes": ["The direction of the lowest principal value lies 24° from the normal to a and c.", "The conductivity would be 10% higher without four-phonon scattering, and unchanged in the relaxation-time approximation.", "Our own correction for the longest sound waves, which phono3py's mesh samples poorly, gives 14% of the conductivity.", "The grains' walls are taken to scatter every phonon. The conductivity in grains includes 0.63 W/(m K) of tunnelling, which was calculated again with the walls' scattering added to the modes' widths. The values by axis within one grain include tunnelling.", "Tunnelling isn't calculated again for the mean values without four-phonon scattering and with one isotope of each element, but is held at 0.63 W/(m K).", "By the fitted force constants, the lowest optical mode at Γ is 68 cm⁻¹, with 80% of its kinetic energy on Bi (51% on Bi1 and 29% on Bi2); and the lowest mode of the waves that double the cell, at q = (1/2, 0, 1/2), is 48 cm⁻¹, with 88% of its kinetic energy on Bi (48% on Bi1 and 39% on Bi2). A mode can be low because its atoms are heavy, so these shares needn't show which atom is held most loosely.", "A separate calculation of its harmonic spectrum, by frozen waves, found no imaginary mode at its own wavevectors.", "The remaining notes are on the crystal's structure and ground state.", "Without spin–orbit coupling, a wide gap in r²SCAN of an oxide of Bi is typically within about 10% of the measured edge of absorption."]}, "run_times": {"this_property": ["Drawing of randomly displaced supercells: 8 s on 4 vCPUs (Intel Xeon).", "r²SCAN single point, 247 runs: from 9 s (54 atoms, 4 k-points) to 2.3 min (72 atoms, 2×2×2 k-mesh) on 4 vCPUs, summing to 2.3 h.", "r²SCAN single point, 52 runs: from 4 s (72 atoms, 4 k-points) to 56 s (90 atoms, 6 k-points) on 16 vCPUs, summing to 16 min.", "r²SCAN single point (90 atoms, 6 k-points): 3 s on one H100 GPU.", "r²SCAN DFPT permittivity and Born charges with their ground state (18 atoms, 72 k-points, further k-points of its own for the field's response): 4 s on one H100 GPU.", "phono3py and FourPhonon, phonon Boltzmann transport with three-phonon scattering and randomly sampled four-phonon processes, after a fit of force constants to given forces (18 atoms, 441 three-phonon q-points): 36 min on 32 vCPUs (AMD EPYC).", "Together these used 33 vCPU-hours and 8 s of an H100."]}}